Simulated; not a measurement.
{"property": "adsorption energy", "adsorbate": "N2H4", "adsorbate_name": "hydrazine", "adsorbate_formula": "H4N2", "surface": "bare Pt(111)", "series": ["Adsorption of N2H4 on the close-packed faces of bare metals, changing the metal"], "definition": "The energy of the slab with one adsorbate, less those of the relaxed clean slab and the free adsorbate, so that a negative one means binding. It has no zero-point, thermal or spin–orbit term.", "method": "Plane-wave PAW DFT, with a dipole correction and Gaussian smearing of 0.2 eV, extrapolated to none. r²SCAN+rVV10 relaxed the slabs at a cutoff of 570 eV with a Γ-centred 3×3 mesh. rev-vdW-DF2, vdW-DF2 and RPBE each relaxed the lowest structure and its references again, with no search of its own (so a looser form may be lower in it) and with the slab scaled to its own lattice, at 510 eV (570 for vdW-DF2). The free adsorbate is in a box, at Γ with 0.01 eV of smearing. The DFT code's cutoffs are the middle of a smooth edge, and its single points have its search for lower electronic states. The slab's runs have no spin.", "slab": "The slab was cut from the bulk crystal, with 4 atomic layers. The lowest 2 are held at the bulk's places. Its cell has 64 Pt, and one adsorbate on one side, which is 0.94 per nm².", "search": "The learned potential PET-MAD with D3 and another learned potential proposed poses from 208 starts and 48 further moves. DFT took a few steps in 6 trials, and went on to relax 3. The search was for the whole molecule, and didn't look for its reactions, whose products may lie much lower. Starts were put in contact, so a barrier may lie between the gas and a structure here.", "known_errors": "Against 16 measured energies of NH₃ and small organic molecules on Cu, Ag, Au and Pt, r²SCAN+rVV10 failed our check. It missed them by 0.22 eV on average (31% of their mean), always binding too strongly, and changes between like cases by 0.22 eV (42%). The other methods' errors in the energies were 11% in rev-vdW-DF2, 34% in vdW-DF2 and 55% in RPBE (4 cases). Against the RPA on its own structures, on Cu, Ru, Mo and TiN, r²SCAN+rVV10 bound molecules more strongly by 0.42 eV on average (44%, in 38 cases), and atoms and radicals by 0.45 eV (12%, in 17). rev-vdW-DF2 did so by 21% and 13%. In 70 random cases, two searches that were at least as thorough as this one differed by over 0.05 eV in five (by up to 1.2 eV, or about 50%), and in a sixth only one of them found a minimum with the molecule whole. So a lower structure is missed in a few per cent or more. In 25 cases, 1.3 to 2 times the area moved the energy by 0.02 eV on average (1%), and 0.19 at most. On ten metallic faces two more held layers moved CO's and O's energies by 0.06 eV on average (2%), and by 0.13 at most.", "notes": ["The energies here count from the unsheared slab, with the crystal's own stacking."], "adsorption_energy_eV": {"r²SCAN+rVV10": -1.71, "rev-vdW-DF2": -1.52, "vdW-DF2": -1.14, "RPBE": -0.81}, "agreement": "The 4 functionals agree on the sign. They span 0.90 eV, or 53% of r²SCAN+rVV10's value.", "log10_of_the_desorption_rate_per_s": {"about": "Only an estimate, which takes the binding energy for the barrier. Its prefactor of 1e15 per second is assumed, and could be off by two or three powers of ten. Each 0.1 eV of error in the energy is about another, and r²SCAN+rVV10 mostly binds too strongly, so the true rate is probably higher, and may lie outside the range. A reaction may come first.", "150 °C": {"r²SCAN+rVV10": -5, "range_over_the_functionals": [-5, 5]}, "300 °C": {"r²SCAN+rVV10": 0, "range_over_the_functionals": [0, 8]}}, "in_r²SCAN+rVV10": {"geometry": {"about": "A bond here is a distance within 0.4 Å of the sum of two covalent radii, or 0.3 Å with H.", "binding": "1 of its N is bonded to 1 Pt of the surface.", "bonds_to_the_surface": {"adsorbate N (which had bonds to 2 H and 1 N) to surface Pt": {"ang": [2.08], "bond_index_ICOBI": [0.43]}}, "height_of_its_lowest_N_over_the_outermost_Pt_ang": 2.18, "its_most_changed_bonds_free_and_adsorbed_ang": {"N–H": [[1.011, 1.022], [1.011, 1.019], [1.015, 1.022], [1.015, 1.019]], "N–N": [[1.434, 1.433]]}, "angles_free_and_adsorbed_deg": {"at its bonded N": [[107.2, 107.5, 111.8], [107.3, 107.7, 107.7]]}, "largest_move_in_the_slab_but_for_H_ang": {"Pt": 0.1}, "shortest_distance_to_its_periodic_images_ang": 8.33}, "parts_of_the_energy_eV": {"straining_the_slab": 0.05, "straining_the_adsorbate": 0.17, "joining_the_two_in_those_shapes": -1.93}, "rVV10's_term_within_the_whole_eV": -0.29, "bader_charges_e": {"net_on_the_adsorbate's_atoms": 0.34, "at_its_closest_bonds_before_and_after": {"adsorbate N (which had bonds to 2 H and 1 N)": [-0.69, -0.66], "surface Pt": [-0.05, 0.14]}}, "dipole_of_the_free_adsorbate_debye": 1.91, "work_function_clean_and_covered_eV": [5.82, 5.03], "d_band_centre_of_the_clean_site_from_the_fermi_level_eV": {"Pt": -2.36}, "vibrations": {"about": "Harmonic and unscaled. The slab is fixed. Modes against the surface are rough, and those under 100 cm⁻¹ aren't listed.", "free_per_cm": [3555, 3549, 3451, 3439, 1686, 1671, 1332, 1302, 1119, 990, 799, 427], "adsorbed_per_cm": [3491, 3437, 3418, 3361, 1663, 1609, 1473, 1227, 1144, 1117, 930, 669, 458, 308, 243, 103], "change_of_zero_point_energy_on_adsorption_eV": 0.09}, "other_relaxed_structures": [{"binding": "2 of its N are each bonded to 1 Pt of the surface.", "closest_bonds": ["adsorbate N (which had bonds to 2 H and 1 N) to surface Pt, 2.14 Å", "adsorbate N (which had bonds to 2 H and 1 N) to surface Pt, 2.15 Å"], "energy_from_the_same_zero_eV": -1.56}], "structure": {"about": "In Å, from the slab's nearest atom, with z along the outward normal.", "cell_ang": [[11.102, 0.0, 0.0], [-5.551, 9.615, 0.0], [0.0, 0.0, 24.0]], "adsorbate": ["N -0.03 -0.03 2.08", "N 0.85 0.82 2.82", "H 0.15 -0.99 2.36", "H -0.99 0.20 2.36", "H 0.67 1.77 2.49", "H 1.79 0.60 2.49"], "nearest_atoms_of_the_slab": ["Pt 0.00 0.00 0.00", "Pt 1.40 2.43 -0.11", "Pt 2.81 0.00 -0.10", "Pt -2.80 0.00 -0.10", "Pt 1.40 -2.42 -0.10", "Pt -1.40 -2.42 -0.10", "Pt -1.40 2.43 -0.10", "Pt 4.17 2.41 -0.10", "Pt 0.00 4.81 -0.10", "Pt 2.78 4.81 -0.10"]}}, "as_the_other_functionals_relaxed_it": {"rev-vdW-DF2": {"lattice_longer_by_percent": 0.7, "bond_from_its_N_to_Pt_ang": 2.1}, "vdW-DF2": {"lattice_longer_by_percent": 4.9, "bond_from_its_N_to_Pt_ang": 2.18}, "RPBE": {"lattice_longer_by_percent": 1.7, "bond_from_its_N_to_Pt_ang": 2.14}}, "orbital_levels_from_the_vacuum_eV": {"about": "An empty level within 1.2 eV of the vacuum is left out.", "r²SCAN+rVV10": {"free_adsorbate": {"highest_filled": -6.03}}}, "runs_below": "They are those on the slab with its adsorbate, and any that ran out of memory. The references' had like inputs, and are left out with their warnings. The first steps were stopped after six on purpose, which the DFT code can call a failure.", "run_times": ["relaxations with a learned potential, and not DFT (70 atoms): 17 s on one shared H100.", "search for poses with the learned potential PET-MAD-S 1.6.0 and D3 (70 atoms): 523 s on 16 vCPUs (Intel Xeon).", "r²SCAN+rVV10 first steps from several poses in the DFT code, 2 runs (70 atoms): 628 to 1,293 s each on 8 vCPUs (AMD EPYC).", "r²SCAN+rVV10 relaxation, 2 runs (70 atoms): 378 to 524 s each on 8 vCPUs (AMD EPYC, Intel Xeon).", "r²SCAN+rVV10 forces at displaced structures, for vibrations, in the DFT code (70 atoms): 5,191 s on 8 vCPUs (AMD EPYC).", "r²SCAN+rVV10 single point, 2 runs (70 atoms): 352 to 690 s each on 8 vCPUs (AMD EPYC).", "rev-vdW-DF2 relaxation (70 atoms): 372 s on 8 vCPUs (AMD EPYC).", "rev-vdW-DF2 single point (70 atoms): 238 s on 8 vCPUs (Intel Xeon).", "vdW-DF2 relaxation (70 atoms): 393 s on 8 vCPUs (AMD EPYC).", "vdW-DF2 single point (70 atoms): 186 s on 8 vCPUs (AMD EPYC).", "RPBE relaxation (70 atoms): 549 s on 8 vCPUs (AMD EPYC).", "RPBE single point (70 atoms): 125 s on 8 vCPUs (AMD EPYC)."]}